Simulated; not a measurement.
{"material": "amorphous Hf₈₀Al₂₀ oxynitride with 48% N", "nominal_atomic_percent": {"Al": 7.9, "Hf": 31.59, "N": 29.04, "O": 31.46}, "how_its_cells_were_made": "The learned potential PET-MAD-S 1.6 cooled 6 melts of about 102 atoms (starting temperature 4200 to 4500 K) at 93 to 300 K/ps, with its pressure corrected to DFT's, to 45% of their starting temperature, and then to 300 K in a few ps. VASP, in r²SCAN+rVV10 without spin, then relaxed each glass's atoms and volume at 0 K. Springs kept the hot anions from pairing. So fast a quench leaves more disorder than a real glass has, and the composition may really crystallise or unmix.", "cell": "Number 6 of 6. One cell's values scatter about the glass's.", "atoms_in_the_cell": {"Al": 8, "Hf": 33, "N": 30, "O": 33}, "structure": {"method": "A learned potential's quench, last relaxed in r²SCAN+rVV10 by our DFT code.", "cubic_cell_side_angstrom": 10.967, "positions_angstrom": {"Al": [[10.19, 5.98, 4.41], [8.9, 1.27, 2.47], [8.91, 5.9, 1.64], [10.33, 2.92, 4.96], [0.29, 7.78, 2.12], [6.08, 0.66, 2.77], [4.37, 5.21, 10.28], [4.7, 2.83, 0.47]], "Hf": [[8.32, 9.08, 1.34], [4.82, 10.28, 5.03], [7.61, 2.0, 5.62], [8.17, 3.48, 0.32], [8.03, 9.97, 8.15], [6.08, 6.7, 1.17], [4.18, 7.04, 4.99], [8.03, 4.82, 6.96], [2.59, 0.46, 10.5], [2.12, 4.47, 5.29], [5.99, 7.26, 8.18], [5.7, 4.13, 2.84], [0.73, 2.63, 0.66], [2.51, 6.53, 7.82], [10.69, 3.53, 7.84], [6.61, 0.15, 10.72], [7.16, 7.14, 4.71], [4.1, 9.72, 8.48], [2.7, 3.38, 8.67], [8.33, 10.01, 4.6], [4.22, 9.33, 1.28], [0.94, 5.56, 10.66], [2.88, 5.7, 2.29], [0.15, 9.33, 9.98], [6.41, 2.77, 8.95], [8.86, 6.18, 9.72], [0.55, 10.57, 2.14], [1.38, 8.63, 5.15], [2.62, 1.16, 6.36], [3.1, 2.05, 2.86], [10.02, 7.64, 7.25], [10.56, 0.47, 7.06], [5.08, 4.12, 6.02]], "N": [[9.15, 3.25, 6.34], [2.72, 5.59, 9.64], [10.42, 9.06, 1.0], [4.18, 10.85, 6.86], [9.76, 5.62, 7.84], [5.09, 2.13, 2.24], [0.67, 2.22, 6.11], [7.95, 8.4, 3.31], [4.63, 4.79, 1.09], [5.54, 6.18, 3.61], [6.58, 3.17, 7.0], [6.68, 0.34, 4.53], [4.55, 10.58, 10.48], [2.32, 6.42, 4.14], [10.14, 9.62, 8.21], [8.67, 0.25, 6.38], [4.06, 7.81, 7.86], [3.44, 3.03, 6.65], [7.52, 0.23, 1.71], [4.58, 3.52, 9.54], [3.38, 3.89, 3.69], [6.29, 5.99, 6.58], [6.59, 2.28, 0.03], [3.57, 5.62, 6.31], [0.89, 9.01, 3.3], [0.75, 3.61, 9.79], [7.82, 4.33, 9.35], [2.88, 2.2, 0.56], [7.45, 4.76, 1.8], [8.1, 7.13, 0.56]], "O": [[1.43, 4.64, 7.36], [10.22, 1.7, 8.52], [8.98, 2.3, 3.92], [8.21, 9.96, 10.25], [6.12, 9.28, 8.39], [1.17, 10.43, 6.09], [8.36, 8.55, 6.16], [10.61, 7.41, 5.29], [3.35, 0.87, 4.47], [2.09, 9.57, 9.47], [1.04, 1.61, 2.57], [1.48, 6.89, 1.2], [9.62, 2.29, 1.17], [2.48, 10.34, 1.36], [0.56, 0.45, 10.97], [2.43, 1.33, 8.59], [6.26, 3.28, 4.55], [8.57, 5.69, 5.03], [10.83, 7.22, 9.76], [10.16, 6.46, 2.72], [3.32, 8.88, 4.86], [4.87, 10.29, 2.85], [6.18, 8.82, 0.88], [4.06, 7.37, 1.52], [9.81, 5.06, 0.32], [1.42, 4.41, 1.4], [8.11, 7.67, 8.56], [0.12, 4.48, 4.52], [9.71, 10.85, 3.25], [1.12, 7.76, 7.19], [5.65, 6.43, 10.05], [5.77, 8.5, 5.34], [6.98, 0.78, 8.78]]}}, "density": {"method": "The volume that VASP's r²SCAN+rVV10 gave after the learned potential's quench.", "known_error": "It was 4% from the measured density (root mean square) in 45 oxide glasses and dense films.", "g_per_cm3": 8.88}, "thermal_conductivity": {"method": "Calculated by the harmonic theory of Allen and Feldman, in r²SCAN+rVV10 without spin, by our plane-wave PAW DFT code. That relaxed the cell's atoms again at its volume, to 0.003 eV/Å, and found its force constants by perturbation theory, at 500 eV and Γ. They were interpolated to 4×4×4 wavevectors, with the long-ranged forces of the Born charges. A mode's diffusivity sums its couplings to the others by the heat flux, and we gave that sum's delta function a Gaussian's standard deviation of 1.1 meV, which is four spacings of the lower half of the modes. The modes have Bose–Einstein statistics, and the structure is frozen at every temperature. Anharmonicity, the long free paths of sound waves, any electrons' heat and a film's interfaces are left out.", "known_error": "It usually reads low, and it failed its check on films. For about 55 bulk oxide glasses at room temperature, it gave a median 0.8 of the measured value, and 0.65 to 1.1 for eight in ten. About a quarter of those were measured as diffusivities, which we multiplied by our own heat capacities. For 19 oxide and nitride films the median was 0.8 too, but that range was 0.5 to 1.6, and it predicted the changes between one laboratory's films no better than assuming none. In–Zn and In–Ga–Zn oxides read 0.45 to 0.75, and no oxide of Hf or Zr could be checked. Other temperatures are nearly unchecked, and the cold values can be much lower still, as Si₃N₄'s was at 100 K.", "cautions": ["Some of these results are doubtful; see the notes after them."], "at_300_k_w_per_m_k": 0.768, "along_x_y_and_z_at_300_k_w_per_m_k": [0.773, 0.786, 0.744], "by_temperature_w_per_m_k": {"100 K": 0.378, "150 K": 0.514, "200 K": 0.622, "250 K": 0.706, "300 K": 0.768, "400 K": 0.848, "500 K": 0.894, "600 K": 0.922}, "notes_on_the_results": {"cautions": ["In this cell, some interpolated modes away from Γ are imaginary, and are left out."]}}, "dielectric_response": {"method": "Perturbation theory in r²SCAN+rVV10 by our DFT code, on a shifted 2×2×2 mesh, with the ions' part from the harmonic modes at Γ. One soft mode can dominate that part in a cell.", "known_error": "These weren't themselves checked against measurements. In 356 oxide cells both constants were a median 2% above those of a method in VASP, whose static constant erred by about 25% against measured oxides. That one was 1.6 to 1.8 times too high for five of nine films with much La or Zr, and only 0.4 to 0.6 of the four highest measured constants, those of Nb₂O₅, SrTa₂O₆, LaLuO₃ and a bismuth borate.", "electronic_dielectric_constant": 5.5, "static_dielectric_constant": 20.9, "mean_born_charges_e": {"Al": 2.86, "Hf": 4.81, "N": -3.19, "O": -2.61}}, "notes_on_the_results": {"remarks": ["1 of the 6 melts showed Bragg peaks at first, and ended amorphous only when cooled again, faster."]}, "run_times": ["r²SCAN+rVV10 relaxation, perturbation theory with a field and Allen–Feldman sums in our DFT code (104 atoms): 1,023 s on 16 vCPUs (AMD EPYC)."]}